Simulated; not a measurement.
{"formula": "CaP", "space_group": "P-62m", "property": "dielectric response", "method": {"name": "r²SCAN perturbation theory, at 0 K", "program": "dft", "known_error": "In our tests against measurements, in r²SCAN, electronic permittivities of main-group and closed-shell compounds were typically 4% too high (65 crystals), and static ones under 20 were 4% off (85, mostly measured at room temperature)."}, "notes": ["In our tests on crystals that have gaps under 1.5 eV and no Pb or Bi, the electronic permittivity was up to 40% off.", "The indices and the reflectance, at normal incidence, hold well below the gap and above the vibrations, and the polarisability is by Clausius and Mossotti's relation. A single permittivity is a mean over directions, and the single index and the reflectance follow from the mean electronic permittivity. The principal indices are listed lowest first, and the birefringence is their spread.", "Tensors have x along a and y in the plane of a and b, and a Born tensor is that of the atom at its site's listed position, with a row for each direction of the field. An element's sites are numbered in the structure's order.", "The listed frequencies are harmonic, at Γ and transverse, with each degenerate set given once. Stability away from Γ wasn't calculated.", "The static permittivity is for a cell that keeps its shape, so it leaves out any part from a piezoelectric strain."], "caution": "Some of these results are doubtful; see the notes after them.", "values": {"static_permittivity": 11.8, "electronic_permittivity": 7.27, "ionic_permittivity": 4.52, "refractive_index": 2.7, "principal_refractive_indices": [2.467, 2.467, 3.105], "birefringence": 0.638, "reflectance_below_the_gap": 0.211, "electronic_polarisability_Å3_per_formula_unit": 7.78, "static_permittivity_tensor": [[10.0, 0, 0], [0, 10.0, 0], [0, 0, 15.3]], "electronic_permittivity_tensor": [[6.09, 0, 0], [0, 6.09, 0], [0, 0, 9.64]], "born_charges_e": [{"site": "Ca1", "mean": 1.95, "tensor": [[2.1, 0, 0], [0, 2.02, 0], [0, 0, 1.73]]}, {"site": "Ca2", "mean": 2.21, "tensor": [[2.11, 0, 0], [0, 2.15, 0], [0, 0, 2.37]]}, {"site": "P1", "mean": -2.07, "tensor": [[-2.09, 0, 0], [0, -2.09, 0], [0, 0, -2.02]]}, {"site": "P2", "mean": -2.09, "tensor": [[-2.1, 0.01, 0], [-0.01, -2.1, 0], [0, 0, -2.07]]}], "infrared_active_frequencies_cm-1": [153, 166, 169, 187, 210, 242, 244, 260, 269], "permittivity_that_each_adds": [0.02, 0.02, 0.04, 0.22, 1.84, 0.02, 0.14, 1.45, 0.77], "other_optical_frequencies_cm-1": [148, 159, 161, 164, 164, 186, 220, 233, 243, 244, 382, 385, 437], "highest_polar_longitudinal_frequency_cm-1": 332}, "structure": {"cell": {"a": 7.638, "c": 5.724}, "sites": [["Ca", "3f", 0.3083, 0, 0], ["Ca", "3g", 0.6428, 0, 0.5], ["P", "2e", 0, 0, 0.3042], ["P", "4h", "1/3", "2/3", 0.2007]], "relaxed_in": "r²SCAN", "starting_structure": "a calculated one from the Materials Project"}, "ground_state": {"method": "r²SCAN", "program": "dft", "energy_above_hull_meV_per_atom": 0, "magnetic_order": "none"}, "notes_on_the_results": {"notes": ["The k-mesh may be coarse for the vibrations. It wasn't refined further, since a small error in their forces would change the static permittivity by under 4%.", "The least direct gap is only 1.36 eV in r²SCAN, whose gaps are usually too narrow, so the electronic permittivity and the figures that follow from it may be too large. In our tests r²SCAN's ε∞ was 7% above measurement in GaAs, but 29% in Cu₂O, whose band edge has d states.", "Of the 4.52 that the ions add to the mean permittivity, 1.84 comes from the vibration at 210 cm⁻¹ (kinetic energy 53% P and 47% Ca), 1.45 from that at 260 cm⁻¹ (60% P and 40% Ca) and 0.77 from that at 269 cm⁻¹ (57% P and 43% Ca). The lowest vibration that adds 0.1 or more is at 187 cm⁻¹ (88% Ca and 12% P), and adds 0.22. The polar vibrations' mean frequency, weighted by what each adds and taken over inverse squares, is 231 cm⁻¹.", "The lowest optical vibration's kinetic energy is 100% P, and the highest one's 98% P.", "The remaining notes are on the crystal's structure and ground state.", "At its size, the gap in r²SCAN is typically 20 to 40% too narrow, by our tests, and can be under half the real one."]}, "run_times": {"this_property": ["r²SCAN DFPT Γ-point phonons, permittivity and Born charges with their ground state (12 atoms, 96 k-points, 288-point k-mesh for the density and further k-points of its own for the field's response): 81 s on 16 vCPUs (AMD EPYC)."]}}